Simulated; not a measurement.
{"property": "XPS core-level shifts at a defect", "host": "silicon", "formula": "Si", "space_group": "Fd-3m", "defect": "Sn on a site of Si next to Te on a site of Si", "symbol": "Sn_Si–Te_Si(0)", "charge": 0, "series": ["Core-level shifts of Sn in silicon", "Core-level shifts of Te in silicon", "Core-level shifts of the host's atoms around a guest on a site of Si next to Te on a site of Si in silicon"], "method": "Every value is calculated by DFT, and not measured, in the plane-wave PAW program VASP 6.6.1. The cell has 216 sites, on a lattice from r²SCAN in our DFT code, with one mean-value k-point, a cutoff of 320 eV and the PAW files Si_GW, Sn_d and Te_GW. The start is the lowest state of this charge in an earlier search of many sites, shapes and spins, in r²SCAN and HSE06. Its relaxation is in the meta-GGA r²SCAN, as a closed shell. That state's bonds, charges and core levels are used to choose at most three atoms, within 5.5 Å of the defect. On that structure, r²SCAN, the screened hybrid HSE06 and the GGA PBEsol give each one's binding energy as the difference of two total energies (ΔSCF), without and with a whole core hole. Its electron leaves the cell, the valence electrons relax, and the atoms and the other core electrons are held. The hole has no spin, and there is no spin–orbit coupling. Such an energy holds a constant of the PAW file, so only its shift is given, from a reference in the same supercell. Our own code aligns each cell with the perfect one by its far atoms' core levels, and takes out the potential of a charged defect's images, as Kumagai and Oba's point charges (Phys. Rev. B 89, 195205) in the crystal's calculated static permittivity. The warm-ups start from neutral atoms' density, which in a charged cell draws a harmless warning from VASP's mixer (BRMIX).", "definitions": "A positive shift is to a higher binding energy. It's that between two peaks of one sample, with one Fermi level, in the limit of few defects. A defect that moves the Fermi level also moves all the peaks together, which isn't counted. A charged defect's own potential is counted, with no screening by free carriers or by a nearby defect of the other sign. The initial-state part is from the Kohn–Sham core level in the ground state, and the screening part is the rest, which is negative where the electrons screen the hole better than at the reference. The final state is the one that an SCF with a closed shell reached, and there are no satellites, widths or intensities. Few atoms lie beside a dilute defect, so a shift doesn't show that its peak could be seen. A small v is a vacancy.", "lab_check": "This method missed its lab check, whose mark was a mean miss of 25%. On 36 shifts of a host's atom with one or two known bonds changed, r²SCAN's mean miss was 0.63 eV, or 56% of the measured shifts' mean size (59% in HSE06 and 52% in PBEsol). Of the 34 that were measured at 0.3 eV or more, it gave 33 the right sign and 1 almost no shift, but it gave the smaller shift of Si–H in silicon the wrong sign. All are lines of O, C, Si, Ge or As, so no metal's line was checked, and none was measured at a lone defect in a bulk crystal. They are of the same bond at a surface, at an interface or in a film, where its strain, screening and charge differ. Our shift was too large in 13 of the 14 where our defect was charged (mostly O–H), and too small in 15 of the 22 where it was neutral. On 6 shifts between two forms of a guest, mostly in heavily doped or implanted samples, r²SCAN's mean miss was 2.55 eV (89%), with every sign right. Most of that miss is from two shifts in SiO₂ between forms of opposite charge, which it made about 2.5 times too large.", "known_error": "In our tests in r²SCAN, a cell about twice as large moved 35 shifts at 16 charged defects by a mean 0.02 eV (1.5% of their mean size) and at most 0.08, and 12 shifts at 6 neutral ones by a mean 0.04 eV (6%) and at most 0.15, at a deep defect in silicon. A cutoff of 600 eV with harder PAW files for the light elements moved 20 shifts by a mean 0.01 eV (0.7%). Like atoms' core levels in the perfect cells differ by up to 0.04 eV, and mostly by under 0.01, so a shift of under 0.1 eV means little. Searching 61 defects again, with three times the random moves, found a lower state at 7 of their 183 stable charges (4%).", "notes": ["With one k-point, atoms that should be alike beside a deep defect in silicon can differ in their places and shifts, and the most shifted of them is the one given. ", "In our tests on a few gas molecules, the frozen core of this PAW file for Si made Si 2p shifts about 10% larger than all-electron ΔSCF's in PySCF with bonds to F or Cl, and about 20% with bonds to O."], "lines": [{"line": "Sn 3d", "atom": "Sn1", "which": "the defect's own Sn", "neighbours_in_r²SCAN": "3 Si at 2.51 to 2.52 Å and 1 Te at 2.85 Å", "against": "the line of Sn_Si(0) in the same crystal", "note": "With the hole the far atoms feel only part of the charge that they do of a hole in the perfect crystal (64% in r²SCAN, 66% in HSE06 and 61% in PBEsol). So some charge may have fallen towards that hole, or another final state may lie close by, and this shift is less sure.", "shift_eV": {"r²SCAN": 0.28, "HSE06": 0.25, "PBEsol": 0.29}, "agreement_between_methods": "The three methods agree on the sign. They span 0.04 eV, or 15% of their mean size.", "parts_in_r²SCAN_eV": {"initial_state": 0.56, "screening": -0.28}, "alignment_and_images_included_in_r²SCAN_eV": 0.07, "reference_sites_in_r²SCAN": [{"neighbours": "4 Si at 2.53 Å"}], "shift_in_r²SCAN_in_a_cell_of_512_sites_eV": 0.3}, {"line": "Te 3d", "atom": "Te2", "which": "the defect's own Te", "neighbours_in_r²SCAN": "3 Si at 2.63 to 2.66 Å and 1 Sn at 2.85 Å", "against": "the line of Te_Si(+2) in the same crystal", "note": "With the hole the far atoms feel only part of the charge that they do of a hole in the perfect crystal (55% in r²SCAN, 56% in HSE06 and 50% in PBEsol). So some charge may have fallen towards that hole, or another final state may lie close by, and this shift is less sure.", "shift_eV": {"r²SCAN": -1.36, "HSE06": -1.42, "PBEsol": -1.21}, "agreement_between_methods": "The three methods agree on the sign. They span 0.21 eV, or 16% of their mean size.", "parts_in_r²SCAN_eV": {"initial_state": -1.18, "screening": -0.18}, "alignment_and_images_included_in_r²SCAN_eV": -0.37, "reference_sites_in_r²SCAN": [{"neighbours": "4 Si at 2.62 Å"}], "shift_in_r²SCAN_in_a_cell_of_512_sites_eV": -1.35}, {"line": "Si 2p", "atom": "Si6", "which": "the Si whose bonds the defect changes most, or one of several such, which is on or near a site of its own, 2.6 Å from the nearest part of the defect", "neighbours_in_r²SCAN": "3 Si at 2.33 to 2.34 Å and 1 Te at 2.63 Å", "against": "the line of Si in the perfect crystal", "note": "With the hole the far atoms feel only part of the charge that they do of a hole in the perfect crystal (59% in r²SCAN, 52% in HSE06 and 56% in PBEsol). So some charge may have fallen towards that hole, or another final state may lie close by, and this shift is less sure.", "shift_eV": {"r²SCAN": 0.2, "HSE06": 0.17, "PBEsol": 0.27}, "agreement_between_methods": "The three methods agree on the sign. They span 0.10 eV, or 47% of their mean size.", "parts_in_r²SCAN_eV": {"initial_state": 0.62, "screening": -0.42}, "alignment_and_images_included_in_r²SCAN_eV": 0.1, "reference_sites_in_r²SCAN": [{"neighbours": "4 Si at 2.36 Å"}], "shift_in_r²SCAN_in_a_cell_of_512_sites_eV": 0.09}], "structure_in_r²SCAN": {"shape": "One Sn lies 0.33 Å from a 4-fold site of Si, with 3 Si at 2.51 to 2.52 Å and 1 Te at 2.85 Å. One Te lies on a 4-fold site of Si, with 3 Si at 2.63 to 2.66 Å and 1 Sn at 2.85 Å. Those two atoms are 2.85 Å apart.", "largest_force_eV_per_Å": 0.03, "triplet_above_the_closed_shell_at_this_structure_and_k_point_eV": 0.14, "nearest_and_most_shifted_atoms": {"columns": "atom, x, y and z (Å from the defect's middle), and initial-state shift (eV; Si 2p, Sn 3d and Te 3d) from its own site in the perfect crystal, or for one of the defect's own atoms from its reference", "rows": ["Sn1 -0.814 0.837 0.814 +0.56", "Te2 0.814 -0.836 -0.814 -1.18", "Si3 0.882 2.132 2.128 +0.11", "Si4 -2.127 2.133 -0.882 +0.11", "Si5 -2.122 -0.873 2.122 +0.11", "Si6 2.265 0.801 -2.265 +0.62", "Si7 2.323 -2.281 0.836 +0.48", "Si8 -0.836 -2.281 -2.323 +0.48", "Si9 -3.396 3.399 0.624 +0.08", "Si10 -0.624 3.399 3.396 +0.08", "Si11 -3.393 0.631 3.393 +0.09", "Si12 0.742 -3.500 -3.510 +0.10", "Si13 3.511 -3.500 -0.742 +0.10", "Si14 3.499 -0.748 -3.499 +0.14", "Si15 -2.030 -3.490 -0.717 +0.16", "Si16 0.717 -3.490 2.031 +0.16", "Si17 3.493 2.028 -0.701 +0.18", "Si18 0.701 2.028 -3.492 +0.18"]}, "references": {"Sn_Si(0)": "One Sn lies on a 4-fold site of Si, with 4 Si at 2.53 Å.", "Te_Si(+2)": "One Te lies on a 4-fold site of Si, with 4 Si at 2.62 Å."}, "primitive_cell_Å": ["0.0000 2.7221 -2.7221", "-2.7221 -2.7221 0.0000", "0.0000 2.7221 2.7221"], "supercell_matrix": [[-3, -6, -3], [-3, 0, 3], [-3, 0, -3]], "nearest_image_Å": 16.3}, "run_times": ["r²SCAN relaxation in VASP, with core levels and a triplet's single point, 3 runs (216 atoms): 664 to 833 s each on 16 vCPUs (AMD EPYC, Intel Xeon).", "r²SCAN relaxation of the perfect cell in VASP, with core levels and Bader charges (216 atoms): 466 s on 16 vCPUs (AMD EPYC).", "r²SCAN single point in VASP, and its Bader charges in critic2 (216 atoms): 447 s on 16 vCPUs (Intel Xeon).", "r²SCAN single points without a core hole and with each, in VASP, from a semilocal warm-up, 4 runs (216 atoms): 456 to 1,501 s each on 16 vCPUs (AMD EPYC, Intel Xeon).", "HSE06 single point without a core hole, in VASP, from a semilocal warm-up, 4 runs (216 atoms): 758 to 1,424 s each on 16 vCPUs (AMD EPYC, Intel Xeon).", "HSE06 single point with a core hole, in VASP, from a semilocal warm-up, 6 runs (216 atoms): 870 to 1,468 s each on 16 vCPUs (AMD EPYC, Intel Xeon).", "PBEsol single points without a core hole and with each, in VASP, from a semilocal warm-up, 4 runs (216 atoms): 297 to 771 s each on 16 vCPUs (AMD EPYC, Intel Xeon).", "PBEsol single point without a core hole, in VASP, from a semilocal warm-up (216 atoms): 156 s on 16 vCPUs (AMD EPYC).", "r²SCAN relaxation in VASP, with core levels and a triplet's single point, 3 runs (512 atoms): 2,590 to 3,163 s each on 32 vCPUs (AMD EPYC).", "r²SCAN relaxation of the perfect cell in VASP, with core levels (512 atoms): 1,116 s on 32 vCPUs (Intel Xeon).", "r²SCAN single points without a core hole and with each, in VASP, from a semilocal warm-up, 4 runs (512 atoms): 1,843 to 4,543 s each on 32 vCPUs (AMD EPYC)."]}